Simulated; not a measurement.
{"formula": "C15H15Cl5Cu5N3S3", "space_group": "Cm", "property": "band gap", "method": {"name": "HSE06, without phonons or spin–orbit coupling, but for the values that name the coupling", "program": "dft", "known_error": "In our tests on 80 compounds of Cu or Ag, HSE06 missed the measured gap by 0.35 eV on average, and was usually too narrow."}, "notes": ["Coordinates of k are in the reciprocal axes of the conventional cell.", "The remaining notes are on the crystal's structure and ground state.", "r²SCAN binds monovalent Cu in halides too weakly against divalent Cu and the metal, by 0.3 to 0.5 eV for each Cu atom in our tests against measurement. So it makes the real CuCl, CuBr and CuI unstable, and halides with less Cu too stable."], "values": {"band_gap_eV": 2.58, "gap_type": "indirect", "valence_top_at": "zone-boundary point k = (0, 0, 0.5)", "conduction_bottom_at": "zone-boundary point k = (0, 1, 0)", "least_direct_gap_eV": 2.7, "least_direct_gap_at": "zone-boundary point k = (0, 1, 0.5)", "band_gap_with_spin_orbit_eV": 2.57}, "structure": {"cell": {"a": 10.654, "b": 20.522, "c": 5.275, "beta": 107}, "sites": [["N", "2a", 0, 0, 0], ["N", "4b", 0.0169, 0.2301, 0.3301], ["H", "2a", 0.0693, 0, 0.9009], ["H", "4b", 0.0181, 0.1909, 0.4514], ["H", "4b", 0.1515, 0.1851, 0.1748], ["H", "4b", 0.1674, 0.281, 0.8933], ["H", "4b", 0.3294, 0.3949, 0.2508], ["H", "4b", 0.3806, 0.123, 0.1966], ["H", "4b", 0.3814, 0.2226, 0.4742], ["H", "4b", 0.4954, 0.3997, -0.0033], ["Cu", "2a", 0.5032, 0, 0.061], ["Cu", "4b", 0.1904, 0.4086, 0.6488], ["Cu", "4b", 0.3326, 0.0626, 0.6409], ["C", "2a", 0.8156, 0, 0.2699], ["C", "4b", 0.0257, 0.3373, 0.0257], ["C", "4b", 0.0952, 0.2291, 0.1712], ["C", "4b", 0.1017, 0.282, 0.0162], ["C", "4b", 0.3625, 0.4413, 0.1962], ["C", "4b", 0.4409, 0.2182, 0.3404], ["C", "4b", 0.4424, 0.1643, 0.1883], ["C", "4b", 0.4554, 0.4427, 0.0619], ["S", "2a", 0.694, 0, 0.4351], ["S", "4b", 0.0338, 0.4074, 0.8429], ["Cl", "2a", 0.33, 0, 0.2697], ["Cl", "4b", 0.1519, 0.1054, 0.6812], ["Cl", "4b", 0.3167, 0.3226, 0.6618]], "relaxed_in": "r²SCAN+rVV10", "starting_structure": "a measured one from the Crystallography Open Database"}, "ground_state": {"method": "r²SCAN+rVV10", "program": "dft", "energy_above_hull_meV_per_atom": 190, "band_gap_eV": 1.62, "magnetic_order": "none"}, "notes_on_the_results": {"notes": ["The gap with spin–orbit coupling is HSE06's, less the 0.01 eV that the coupling takes from the gap in r²SCAN on this structure.", "The remaining notes are on the crystal's structure and ground state.", "Its volume ends 6% smaller than in the measured structure from which it began. The calculation leaves out thermal and zero-point expansion."]}, "run_times": {"this_property": ["HSE06 single point with band energies (46 atoms, 20 k-points, bands at 3 k-points): 43 s on 32 vCPUs (AMD EPYC).", "r²SCAN single point, 2 runs (46 atoms): 10 s (20 k-points) and 24 s (72 k-points) on 16 vCPUs (AMD EPYC).", "r²SCAN single point with band energies, 3 runs (46 atoms, 20 k-points): from 22 s (bands at 17 k-points) to 33 s (bands at 58 k-points) on 16 vCPUs (AMD EPYC), summing to 78 s.", "r²SCAN+SOC single point with band energies (46 atoms, 20 k-points, with a search for the band edges over many further k-points): 2.4 min on 16 vCPUs (AMD EPYC).", "Together these used 91 vCPU-minutes.", "Of these, the runs added for a study of the band edges with spin–orbit coupling (methods run: r²SCAN, r²SCAN+SOC) used 69 vCPU-minutes.", "A calculation may also rest on runs that weren't added for it."]}}